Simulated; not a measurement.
{"material": "amorphous SiO₂/largely crystalline HfO₂ with an oxide layer of 50% Mg and 50% Nb, at 10.9×10¹⁴ cations/cm²", "family": "thinner and thicker dipole layers between amorphous silica and largely crystalline hafnia", "design": {"dopant": "Mg", "codopant": "Nb", "share": 50, "cations": 12}, "added_cations_1e14_per_cm2": {"Mg": 5.44, "Nb": 5.44}, "method": "Learned potentials made this structure. NEP89 quenched the two films, and PET-MAD relaxed them, and then, with every mass set to 25 u, melted the middle of the stack at 5000 K, held it at 3200 K for 4.5 ps, cooled it to 1400 K in 9 ps and then to 100 K, and relaxed it. r²SCAN at 500 eV (PAW, Γ point, dipole correction) then relaxed it for up to 12 steps, towards 0.12 eV/Å. Atoms tagged 0 stayed where the potentials put them, and those tagged 2 moved as one body. The undoped stacks' and crystalline oxides' values were calculated beforehand in the DFT code, with the same PAW files. A threshold shift is the vacuum step of a blank, which is the same stack with a layer of HfO₂, less this stack's. The blank's layer has as many cations as this one. What HSE06 adds to the blank is taken from a blank with eight. No cell was tested for whether bonds still join the silica to the hafnia.", "check_against_measurements": "At this dose the method failed its check. With La, Al and Y, mean shifts from the blank were 0.37 V off, where predicting no shift gives 0.29, though the three came out in the measured order. From the stack with no layer, which wasn't the check's zero, they were 0.20 V off. The measured values were interpolated or scaled from other doses, and the other elements and quantities are unchecked at this one. Measured with Mg alone, in other stacks: −0.2 V (Ritzenthaler et al., ICICDT 2015) and −0.5 V (Sato et al., VLSI Symposium 2008), both at unknown doses. No measured shift was compared for Nb.", "limits": "There is no silicon channel, gate metal or fixed charge, and the layer was put at the interface by hand. The potentials have no explicit long-range electrostatics. PET-MAD's energies favour large dipoles more than r²SCAN's do, so it probably exaggerates differences between layers. The slab's free faces can set its gap. The melt's height is fixed by an assumed volume for each oxide, which the added thickness mostly repeats.", "note": "This is one small glass. Its step scatters from glass to glass by 0.6 to 1.2 V, depending on the layer, so only the mean of many is a prediction. A state's shares are as the DFT code divides it among the atoms, and another division would give other shares.", "zero_of_the_shifts": "The blank only adds HfO₂ to HfO₂, which should shift nothing, yet its vacuum step lies 0.41 ± 0.05 V from that of the stack with no layer, for an unknown cause. So the zero of these shifts is unsure by about that much, and those from the blank were mostly more negative than the measured ones. This layer's mean shift is negative from the blank and positive from the stack with no layer, so the calculation doesn't show which way it moves a threshold.", "threshold_shift_of_all_cells_V": {"mean": -0.16, "standard_error": 0.075, "cells": 128, "mean_from_the_stack_with_no_layer": 0.25}, "r2SCAN": {"vacuum_step_hafnia_less_silica_eV": -1.888, "slab_gap_eV": 3.02, "highest_filled_state_shares": {"Si": 0.04, "O": 0.95, "Hf": 0.0, "Mg": 0.01, "Nb": 0.0}, "lowest_empty_state_shares": {"Si": 0.01, "O": 0.31, "Hf": 0.01, "Mg": 0.01, "Nb": 0.67}, "threshold_shift_V": -0.042, "largest_force_left_eV_per_angstrom": 0.075, "dopants": {"Mg": {"effective_coordination_number": 4.32, "oxygen_bond_angstrom": 2.007, "share_of_its_oxygens_on_Si": 0.59, "share_of_its_oxygens_on_Hf": 0.23}, "Nb": {"effective_coordination_number": 4.48, "oxygen_bond_angstrom": 1.908, "share_of_its_oxygens_on_Si": 0.23, "share_of_its_oxygens_on_Hf": 0.42}}, "Si_O_Si_bridges": 41, "oxygens_on_one_Si": 14, "O_O_bonds": 0}, "structure_from_the_learned_potentials": {"cell_angstrom": [10.5, 10.5, 30.0], "elements": "Si Si O O Si O O Si O Si Si Si O O O O Si Si O O O O Si O O O O O Si O Si O O O O O Si O Si O Si O O O O O O O O O Si O Si Si Si Si O Si O O O O O Si Si O O O O O O Si O Hf O Hf O O O O O O O O O Hf O Hf Hf O O O O O O Hf Hf O Hf Hf O O O O O O Hf Hf O Hf Hf Hf O O Hf O Hf O O Hf O Hf O O Hf Hf O Hf O O O O O O Hf O O O O Hf O Hf O O O O O O O Mg Nb O O Nb Nb O O O O Mg O O O O Mg Mg Mg O O O Nb Nb Nb Mg O O O", "tags": "011000010001101000101101010110100101011010111000000101110001111011010101222121111121211212211212111121122221112122212222222212112221112211221111111111111111111111111111111111111", "positions_angstrom": [[4.136, 7.156, 6.25], [6.682, 0.27, 12.258], [9.824, 2.504, 10.276], [8.192, 3.64, 8.568], [0.783, 10.255, 5.902], [3.46, 0.611, 8.934], [5.888, 6.121, 8.468], [2.978, 5.716, 12.512], [10.328, 5.417, 7.847], [1.398, 2.364, 6.395], [1.23, 7.497, 5.821], [6.089, 7.774, 11.513], [7.542, 7.241, 10.92], [1.045, 3.868, 5.971], [2.487, 9.063, 10.293], [9.166, 0.664, 8.767], [3.33, 0.616, 7.326], [4.938, 7.411, 8.865], [4.898, 7.408, 10.474], [4.761, 0.127, 6.787], [5.96, 3.658, 12.946], [5.966, 9.315, 15.194], [5.347, 4.935, 7.446], [3.57, 2.012, 14.126], [4.253, 4.158, 8.356], [8.866, 9.505, 11.306], [7.31, 9.97, 7.003], [1.324, 6.39, 9.82], [8.996, 7.952, 10.781], [4.71, 5.647, 6.131], [8.828, 3.754, 10.05], [0.608, 2.029, 7.776], [0.932, 1.259, 5.266], [1.059, 0.697, 10.019], [3.703, 7.352, 7.809], [2.135, 3.843, 9.899], [5.804, 9.42, 7.071], [0.101, 0.561, 17.411], [0.459, 0.035, 15.926], [8.168, 1.87, 6.621], [10.471, 1.486, 9.196], [9.794, 10.191, 6.498], [6.888, 1.541, 11.278], [3.127, 0.874, 11.564], [2.827, 7.306, 12.624], [0.265, 6.257, 5.378], [1.03, 7.616, 7.45], [5.348, 8.243, 6.003], [2.071, 10.156, 6.92], [5.714, 8.797, 8.575], [7.937, 3.423, 6.995], [9.944, 4.897, 10.4], [8.584, 0.428, 7.245], [2.56, 0.115, 10.203], [3.799, 4.063, 9.965], [1.07, 4.918, 10.578], [6.418, 3.913, 6.818], [10.377, 4.962, 6.284], [2.784, 7.264, 5.393], [3.844, 5.177, 11.198], [8.905, 7.852, 14.229], [7.529, 3.998, 11.007], [4.928, 3.029, 10.528], [0.256, 6.779, 8.615], [3.706, 0.834, 13.043], [9.582, 10.29, 15.093], [2.973, 2.084, 6.697], [9.58, 7.67, 9.28], [0.846, 8.879, 5.051], [1.472, 5.105, 12.127], [8.918, 4.305, 6.04], [6.258, 3.033, 11.479], [3.511, 0.274, 24.885], [10.13, 7.272, 23.422], [5.997, 2.022, 23.122], [8.518, 5.512, 20.748], [5.994, 5.521, 23.129], [2.173, 7.099, 20.694], [9.016, 2.654, 15.809], [6.645, 4.025, 17.389], [6.086, 1.63, 15.652], [1.798, 6.844, 17.661], [0.745, 9.02, 23.129], [6.974, 8.945, 19.212], [0.743, 5.522, 23.135], [2.949, 8.633, 17.381], [1.609, 1.647, 20.072], [2.218, 2.023, 24.514], [3.401, 8.877, 20.702], [8.759, 3.771, 24.89], [8.72, 2.027, 22.926], [3.468, 10.006, 13.967], [9.871, 3.765, 21.34], [3.473, 2.029, 22.93], [9.937, 0.122, 21.264], [10.13, 3.772, 23.419], [3.474, 2.124, 20.718], [1.108, 1.41, 15.259], [0.554, 7.29, 19.509], [4.801, 3.908, 18.037], [5.995, 9.021, 23.126], [0.908, 3.389, 17.704], [8.954, 5.136, 13.522], [3.471, 9.02, 22.933], [3.508, 3.771, 24.888], [8.717, 5.521, 22.933], [2.216, 5.52, 24.518], [3.573, 5.508, 20.854], [4.337, 2.296, 18.967], [8.364, 9.121, 20.825], [2.216, 9.02, 24.517], [0.278, 0.261, 19.384], [8.759, 0.274, 24.88], [8.758, 7.272, 24.892], [7.465, 9.02, 24.514], [7.311, 7.244, 21.03], [10.133, 0.272, 23.413], [6.318, 3.77, 24.94], [3.468, 5.521, 22.932], [7.467, 2.023, 24.51], [3.508, 7.271, 24.887], [4.883, 0.272, 23.415], [6.32, 0.274, 24.94], [1.068, 3.77, 24.946], [0.498, 3.515, 19.649], [7.465, 5.52, 24.517], [4.576, 3.77, 21.362], [8.269, 2.108, 20.92], [1.07, 0.273, 24.94], [1.068, 7.274, 24.949], [6.317, 7.272, 24.942], [0.744, 4.575, 15.265], [4.692, 5.531, 19.176], [3.576, 7.502, 15.734], [4.88, 3.771, 23.414], [8.719, 9.018, 22.932], [5.375, 0.751, 13.109], [1.884, 9.296, 19.247], [0.745, 2.023, 23.126], [4.88, 7.27, 23.416], [9.776, 8.903, 19.269], [2.408, 5.797, 15.861], [4.121, 0.226, 21.136], [7.386, 3.846, 20.648], [2.279, 4.108, 20.308], [3.422, 5.163, 13.98], [7.912, 0.218, 13.331], [4.304, 8.366, 18.952], [3.897, 10.348, 16.89], [7.972, 1.099, 15.156], [7.252, 5.72, 16.888], [6.2, 9.383, 11.616], [4.732, 7.337, 21.207], [9.818, 6.221, 14.645], [9.503, 9.33, 13.185], [6.509, 5.696, 15.148], [10.1, 7.528, 11.9], [7.594, 6.073, 18.915], [0.787, 9.512, 13.121], [1.494, 7.923, 11.363], [9.554, 2.006, 19.377], [5.923, 7.025, 12.927], [9.09, 6.009, 16.393], [1.488, 9.301, 16.019], [7.01, 5.338, 13.178], [4.596, 3.606, 14.445], [5.465, 7.431, 14.867], [6.068, 7.117, 17.305], [9.914, 7.257, 21.252], [7.363, 0.367, 20.933], [0.273, 2.914, 16.035], [6.125, 7.394, 19.386], [4.892, 0.243, 15.368], [2.246, 8.506, 14.179], [3.728, 4.313, 16.428], [1.111, 6.907, 14.666], [10.196, 5.447, 19.388]]}, "structure_after_r2SCAN": {"cell_angstrom": [10.5, 10.5, 30.0], "elements": "Si Si O O Si O O Si O Si Si Si O O O O Si Si O O O O Si O O O O O Si O Si O O O O O Si O Si O Si O O O O O O O O O Si O Si Si Si Si O Si O O O O O Si Si O O O O O O Si O Hf O Hf O O O O O O O O O Hf O Hf Hf O O O O O O Hf Hf O Hf Hf O O O O O O Hf Hf O Hf Hf Hf O O Hf O Hf O O Hf O Hf O O Hf Hf O Hf O O O O O O Hf O O O O Hf O Hf O O O O O O O Mg Nb O O Nb Nb O O O O Mg O O O O Mg Mg Mg O O O Nb Nb Nb Mg O O O", "tags": "011000010001101000101101010110100101011010111000000101110001111011010101222121111121211212211212111121122221112122212222222212112221112211221111111111111111111111111111111111111", "positions_angstrom": [[4.136, 7.156, 6.25], [6.609, -0.006, 12.366], [9.849, 2.444, 10.283], [8.192, 3.64, 8.568], [0.783, 10.255, 5.902], [3.46, 0.611, 8.934], [5.888, 6.121, 8.468], [2.978, 5.585, 12.419], [10.328, 5.417, 7.847], [1.398, 2.364, 6.395], [1.23, 7.497, 5.821], [6.064, 7.482, 11.497], [7.488, 7.069, 10.776], [1.045, 3.868, 5.971], [2.344, 8.924, 10.077], [9.166, 0.664, 8.767], [3.33, 0.616, 7.326], [4.938, 7.411, 8.865], [4.828, 7.347, 10.459], [4.761, 0.127, 6.787], [5.882, 3.272, 12.862], [5.943, 8.448, 15.026], [5.347, 4.935, 7.446], [3.321, 1.991, 13.778], [4.253, 4.158, 8.356], [8.783, 9.33, 11.282], [7.31, 9.97, 7.003], [1.278, 6.327, 9.826], [8.923, 7.808, 10.693], [4.71, 5.647, 6.131], [8.808, 3.65, 10.053], [0.608, 2.029, 7.776], [0.932, 1.259, 5.266], [1.105, 0.684, 10.043], [3.703, 7.352, 7.809], [2.087, 3.778, 9.832], [5.804, 9.42, 7.071], [0.036, -0.026, 17.372], [0.453, -0.447, 15.891], [8.168, 1.87, 6.621], [10.507, 1.442, 9.192], [9.794, 10.191, 6.498], [6.681, 1.18, 11.267], [3.258, 0.435, 11.564], [2.832, 7.176, 12.547], [0.265, 6.257, 5.378], [1.03, 7.616, 7.45], [5.348, 8.243, 6.003], [2.071, 10.156, 6.92], [5.714, 8.797, 8.575], [7.937, 3.423, 6.995], [9.88, 4.829, 10.409], [8.584, 0.428, 7.245], [2.568, -0.03, 10.148], [3.756, 3.947, 9.91], [1.017, 4.837, 10.536], [6.418, 3.913, 6.818], [10.377, 4.962, 6.284], [2.784, 7.264, 5.393], [3.857, 5.044, 11.135], [8.869, 7.478, 14.093], [7.469, 3.687, 10.998], [4.846, 2.838, 10.421], [0.256, 6.779, 8.615], [3.661, 0.614, 13.102], [9.586, 9.818, 15.047], [2.973, 2.084, 6.697], [9.538, 7.648, 9.204], [0.846, 8.879, 5.051], [1.469, 4.979, 12.08], [8.918, 4.305, 6.04], [6.153, 2.715, 11.381], [3.339, -0.476, 24.748], [9.959, 6.521, 23.284], [5.825, 1.272, 22.984], [8.393, 4.747, 20.595], [5.823, 4.771, 22.991], [2.048, 6.362, 20.539], [9.061, 2.242, 15.702], [6.51, 3.338, 17.176], [6.241, 0.708, 15.862], [1.675, 6.247, 17.548], [0.574, 8.27, 22.992], [6.872, 8.167, 19.055], [0.571, 4.772, 22.997], [2.883, 8.083, 17.335], [1.488, 0.937, 19.949], [2.046, 1.272, 24.376], [3.286, 8.138, 20.596], [8.587, 3.02, 24.753], [8.548, 1.277, 22.788], [3.382, 9.82, 14.09], [9.743, 3.032, 21.2], [3.301, 1.279, 22.792], [9.781, -0.605, 21.144], [9.958, 3.022, 23.281], [3.371, 1.399, 20.547], [1.137, 0.906, 15.241], [0.433, 6.558, 19.362], [4.667, 3.245, 17.825], [5.824, 8.271, 22.989], [0.868, 2.876, 17.564], [8.967, 4.758, 13.337], [3.299, 8.27, 22.795], [3.337, 3.021, 24.75], [8.545, 4.771, 22.796], [2.045, 4.77, 24.381], [3.443, 4.761, 20.721], [4.172, 1.65, 18.782], [8.235, 8.354, 20.674], [2.045, 8.27, 24.379], [0.167, -0.461, 19.294], [8.588, -0.476, 24.743], [8.586, 6.522, 24.754], [7.294, 8.27, 24.377], [7.168, 6.466, 20.891], [9.962, -0.478, 23.276], [6.146, 3.02, 24.802], [3.296, 4.771, 22.794], [7.296, 1.272, 24.373], [3.336, 6.521, 24.749], [4.712, -0.478, 23.278], [6.148, -0.476, 24.802], [0.896, 3.02, 24.808], [0.378, 2.779, 19.51], [7.294, 4.77, 24.379], [4.444, 3.028, 21.23], [8.142, 1.342, 20.774], [0.899, -0.477, 24.802], [0.896, 6.524, 24.812], [6.146, 6.522, 24.805], [0.732, 4.146, 15.056], [4.587, 4.788, 19.056], [3.488, 7.03, 15.685], [4.708, 3.021, 23.277], [8.548, 8.268, 22.794], [5.348, 0.449, 13.328], [1.793, 8.634, 19.182], [0.574, 1.273, 22.989], [4.709, 6.519, 23.278], [9.669, 8.18, 19.129], [2.307, 5.352, 15.758], [4.004, -0.501, 21.005], [7.264, 3.084, 20.504], [2.144, 3.377, 20.193], [3.493, 5.056, 13.876], [7.912, -0.046, 13.348], [4.205, 7.64, 18.868], [3.989, 9.647, 16.88], [8.058, 0.63, 15.225], [7.152, 5.045, 16.716], [6.15, 9.052, 11.857], [4.596, 6.578, 21.095], [9.761, 5.848, 14.501], [9.473, 9.015, 13.121], [6.367, 5.029, 14.986], [10.028, 7.342, 11.798], [7.49, 5.305, 18.76], [0.772, 9.205, 13.035], [1.459, 7.884, 11.345], [9.444, 1.281, 19.257], [5.923, 6.507, 12.761], [8.968, 5.487, 16.199], [1.466, 8.816, 15.977], [7.031, 4.861, 13.013], [4.493, 3.398, 14.257], [5.216, 6.663, 14.626], [5.923, 6.356, 17.204], [9.758, 6.534, 21.113], [7.233, -0.401, 20.778], [0.324, 2.494, 15.852], [6.006, 6.623, 19.254], [5.033, -0.559, 15.352], [2.203, 8.196, 14.159], [3.624, 3.826, 16.242], [1.05, 6.529, 14.571], [10.087, 4.723, 19.262]]}, "run_times": ["melt and quench of 2 cells with the learned potential PET-MAD, 64 runs (177 atoms): 2,523 to 6,088 s each on 4 vCPUs (AMD EPYC, Intel Xeon).", "r²SCAN relaxation, 128 runs (177 atoms): 108 to 919 s each on 16 vCPUs (AMD EPYC, Intel Xeon).", "HSE06 single point, 4 runs (177 atoms): 481 to 632 s each on 16 vCPUs (AMD EPYC)."]}